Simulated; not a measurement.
{"formula": "PrCuO2", "space_group": "R-3m", "property": "band gap under pressure", "method": {"name": "r²SCAN, from cells of slightly less and more volume with the shape and atoms relaxed, at 0 K", "program": "our DFT code", "known_error": "In our tests of r²SCAN on nine mostly stiff crystals without moments, the gap's dE/d ln V was on average 1.0 eV from the measured one and its dE/dP 7 meV per GPa, though a soft crystal's error per GPa can be many times that; none of those tests used our PAW files with 4f in the core."}, "notes": ["With 4f held in the core, the band edges are those of the other electrons, and the real crystal may have a 4f level between them.", "The remaining notes are on the crystal's structure and ground state.", "Pr is calculated as trivalent, with its 4f electrons held in the core, so their moment and levels are left out. Its PAW file is pslibrary's, regenerated with an added f projector that was set by agreement with VASP.", "r²SCAN binds monovalent Cu in oxides too weakly against divalent Cu and the metal, by about 0.1 eV for each Cu atom in our test against measurement. So it makes Cu₂O unstable against CuO and Cu, though the real one is stable. Pr's filled 4f level can really lie above the anions' bands, and narrow the gap greatly.", "r²SCAN puts Cu's and Ag's filled d levels too high, so such a compound's gap is typically 0.8 to 1.5 eV too narrow, and can close."], "caution": "Some of these results are doubtful; see the notes after them.", "values": {"gap_slope_with_pressure_meV_per_GPa": 4.1, "gap_slope_with_log_volume_eV": -0.46, "least_direct_gap_slope_with_log_volume_eV": -0.32, "hydrostatic_bulk_modulus_GPa": 112}, "structure": {"cell": {"a": 3.796, "c": 17.014}, "sites": [["Pr", "3a", 0, 0, 0], ["Cu", "3b", 0, 0, 0.5], ["O", "6c", 0, 0, 0.3944]], "relaxed_in": "r²SCAN", "starting_structure": "a measured one from the Crystallography Open Database"}, "ground_state": {"method": "r²SCAN", "program": "our DFT code", "energy_above_hull_meV_per_atom": 35, "band_gap_eV": 2.58, "magnetic_order_without_4f_moments": "none"}, "notes_on_the_results": {"notes": ["With 2% less and more volume (steps of 0.02 in ln V), and the shape and atoms relaxed, the pressure changes by +2.34 and −2.15 GPa, which is a bulk modulus of 112 GPa. Each 1% of volume changes a by 0.40% and c by 0.19%.", "The r²SCAN gap changes by +9 meV when squeezed and by −10 meV when stretched, so dE/d ln V is −0.46 eV and dE/dP is 4.1 meV per GPa.", "The least direct gap changes by +5 meV when squeezed and by −7 meV when stretched, so its dE/d ln V is −0.32 eV and its dE/dP is 2.9 meV per GPa.", "A slope of under 1 eV in the volume is within the method's error, so even its sign is unsure."]}, "run_times": {"this_property": ["Our DFT code, r²SCAN relaxation in a fixed cell, 5 runs (4 atoms, 675 k-points): from 7 s (1 step) to 12 s (3 steps) on 4 vCPUs (AMD EPYC), summing to 46 s.", "Our DFT code, r²SCAN single point with band energies, 3 runs (4 atoms, 196 k-points, bands at 37 k-points): 6 s each on 4 vCPUs (AMD EPYC), summing to 18 s.", "Together these used 4.3 vCPU-minutes."]}}